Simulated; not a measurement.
{"formula": "ScIr4Sn6", "space_group": "I-42m", "property": "Mössbauer parameters", "of": {"nucleus": "119Sn"}, "method": {"name": "r²SCAN", "program": "dft", "known_error": "In our tests its isomer shifts missed 27 measured ones by 0.12 mm/s on average, and its splittings were typically a quarter off, and too large for tin(II)."}, "notes": ["The parameters are for atoms at rest. Velocities are for the γ ray of 23.87 keV. The splitting has the sign of eQVzz, for the excited level's tabulated quadrupole moment Q of −132 mb (Stone, IAEA, INDC(NDS)-0833, 2021). A site's number counts its element's sites in the structure's order.", "The hyperfine field rests on the calculated magnetic order, leaves out its orbital and dipolar parts, and isn't given as a value. At Sb in Pd₂MnSb it was 15% too large (Phys. Rev. C 13, OSTI 7362589).", "The isomer shift is against CaSnO₃ or SnO₂, from the density at the nucleus by a straight line that is fitted to the measured shifts of 27 sites. How well it ranks similar crystals hasn't been tested.", "Spin–orbit coupling is left out, which can move the gradients at and beside Ir and Sn. In our tests it moved some heavy elements' by next to nothing, and Bi's in Bi₂Se₃ by over half.", "The gradients are those of the magnetic state, whose order, uneven filling of the orbitals or slight distortion can give a site a gradient or an asymmetry that the structure's symmetry forbids."], "caution": "The crystal's structure or ground state is in some doubt; see the notes after the results.", "values": {"sites": {"Sn1": {"isomer_shift_mm_per_s": 1.65, "quadrupole_splitting_mm_per_s": -2.69, "Vzz_1e21_V_per_m2": 31.7, "asymmetry": 0.38, "Vzz_axis": "along c", "contact_hyperfine_field_T": null}, "Sn2": {"isomer_shift_mm_per_s": 1.72, "quadrupole_splitting_mm_per_s": 1.83, "Vzz_1e21_V_per_m2": -22.1, "asymmetry": 0.03, "Vzz_axis": "towards a neighbouring Ir", "contact_hyperfine_field_T": null}}, "mean_isomer_shift_mm_per_s": 1.7}, "structure": {"cell": {"a": 6.935, "c": 9.652}, "sites": [["Sc", "2a", 0, 0, 0], ["Ir", "8i", 0.1905, 0.1905, 0.426], ["Sn", "4c", 0, 0.5, 0], ["Sn", "8i", 0.1567, 0.1567, 0.7078]], "relaxed_in": "r²SCAN", "starting_structure": "a calculated one from the Alexandria database"}, "ground_state": {"method": "r²SCAN", "program": "dft", "energy_above_hull_meV_per_atom": 87, "magnetic_order": "antiferromagnetic", "kind_of_order_is_decided_in_this_method": false}, "notes_on_the_results": {"notes": ["At Sn1 the calculation gives a contact hyperfine field of size 0.9 T.", "At Sn2 the calculation gives a contact hyperfine field of size 1.1 T.", "By Löwdin's projections, Sn1's valence shell holds 1.39 s and 2.67 p electrons, of which the p orbital along the axis of Vzz holds 0.67 electrons, and the two across it 1.00 each on average; Sn2's valence shell holds 1.43 s and 2.69 p electrons, of which the p orbital along the axis of Vzz holds 1.03 electrons, and the two across it 0.83 each on average. These counts move charge from anions to cations, so they compare only between sites with like neighbours, and to about 0.03 electron. In our tests such counts followed large changes of a gradient, but not always those of about 10%. In a few test crystals an s electron was worth about +3.6 mm/s of shift, and a p electron −0.4.", "The remaining notes are on the crystal's structure and ground state.", "The magnetic order is undecided, since the lowest states are too close to rank with confidence. DFT often gives a metal weak moments that the real one lacks, so this one's may not be real."]}, "run_times": {"this_property": ["r²SCAN single point with electric field gradients, 2 runs (22 atoms, spin-polarised): 1.7 min (245 k-points) and 3.4 min (392 k-points) on 16 vCPUs (Intel Xeon).", "r²SCAN single point (22 atoms, 192 k-points, spin-polarised): 2.2 min on 16 vCPUs (Intel Xeon).", "Together these used 2.0 vCPU-hours."]}}